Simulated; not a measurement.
{"formula": "ZrV2B2", "space_group": "I4/mmm", "property": "electric field gradients and quadrupole couplings", "method": {"name": "r²SCAN", "program": "dft", "known_error": "In our tests on 74 crystals, 83 quadrupole couplings of various elements lay typically 10% from the measured ones, and within 25% four times in five, though small ones can be far off."}, "notes": ["The gradients are for atoms at rest. Vzz is the tensor's principal value of largest size. A coupling is the size of eQVzz/h, for the isotope's tabulated quadrupole moment Q (Stone, IAEA, INDC(NDS)-0833, 2021)."], "caution": "Some of these results are doubtful; see the notes after them.", "structure": {"cell": {"a": 3.417, "c": 9.969}, "sites": [["Zr", "2a", 0, 0, 0], ["V", "4d", 0, 0.5, 0.25], ["B", "4e", 0, 0, 0.4111]], "relaxed_in": "r²SCAN", "starting_structure": "a calculated one from the Open Quantum Materials Database"}, "values": {"sites": {"Zr": {"Vzz_1e21_V_per_m2": -4.97, "asymmetry": 0.0, "isotope": "91Zr", "quadrupole_coupling_size_MHz": 21.2, "highest_NQR_line_MHz": 6.35}, "V": {"Vzz_1e21_V_per_m2": -2.18, "asymmetry": 0.0, "isotope": "51V", "quadrupole_coupling_size_MHz": 2.73, "highest_NQR_line_MHz": 0.586}, "B": {"Vzz_1e21_V_per_m2": -0.53, "asymmetry": 0.0, "Vzz_axis": "along c (towards a neighbouring B)", "isotope": "11B", "quadrupole_coupling_size_MHz": 0.518, "highest_NQR_line_MHz": 0.259}}}, "ground_state": {"method": "r²SCAN", "program": "dft", "energy_above_hull_meV_per_atom": 61, "magnetic_order": "none"}, "notes_on_the_results": {"notes": ["By Löwdin's projections, B's p orbital along the axis of Vzz holds 0.96 electrons, and the two across it 0.91 each on average. These counts move charge from anions to cations, so they compare only between sites with like neighbours, and to about 0.03 electron. In our tests an imbalance of under 0.2 electron followed the gradient poorly.", "At Zr and V, a coarser mesh of k-points may change the gradient by up to a quarter, or by 0.04 × 10²¹ V/m² where it is small."]}, "run_times": {"this_property": ["r²SCAN single point with electric field gradients, 2 runs (5 atoms): 13 s (3,200 k-points) and 22 s (6,912 k-points) on 4 vCPUs (AMD EPYC).", "r²SCAN single point (5 atoms, 1,600 k-points): 11 s on 4 vCPUs (AMD EPYC).", "Together these used 3.1 vCPU-minutes."]}}